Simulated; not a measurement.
{"material": "amorphous La₀.₈Ti₀.₂O₁.₃₇N₀.₁₅ on 4H-SiC", "family": "amorphous insulators on GaN and silicon carbide", "design": {"channel": "4H-SiC", "host": "La", "guest": "Ti", "share": 0.2, "nitrogen": 0.1}, "what": "one cell of amorphous La₀.₈Ti₀.₂O₁.₃₇N₀.₁₅", "formula": "La32Ti8N6O55", "method": "Quenched from the melt with the learned potential PET-MAD, which also gave the vibrations, and relaxed with its cell in r²SCAN (our DFT code). The gap with vibrations is from one snapshot, so its difference from the gap at rest is noisy. A gap is at Γ. It passes over one filled level for every 20 anions, and up to as many empty ones that are spread over fewer than ten atoms. The optical permittivity is from r²SCAN in VASP.", "check_against_measurements": {"summary": "Barriers for holes were compared with 18 photoemission values from three groups, mostly of simple oxides on GaN. A change of insulator within one group's values was 0.63 eV off, against 1.03 eV for predicting no change, but among the metal oxides alone it was hardly better than predicting no change. Barriers for electrons failed the same check (1.6 eV off, no better than no change), and oxynitrides, the interface's own dipole and the other properties are unchecked.", "properties": {"barrier for holes": {"bar": "missed, with an error in a change of 0.63 eV, where 0.5 was allowed and predicting no change gives 1.03", "least_change_taken_as_resolved": "0.65 eV"}}, "failed": {"barrier for electrons": "an error in a change of 1.63 eV, against a bar of 0.50 and 1.60 for predicting no change"}}, "known_limit": "Against 12 measured cases on GaN and SiC, ten of this method's conduction edges were within about 0.8 eV, as often high as low. MgO's was about 3 eV too low, and that of an oxide of Al and Ti 1.5 eV too high. So a change in the barrier for electrons between insulators was no better than predicting none.", "caveats": ["By our own rule, a cell is partly crystallised if its cations' strongest Bragg peak is over half a perfect crystal's. Glassy ones have 0.15 to 0.4 of it, and some lie between.", "The hybrid's gaps of these glasses can miss those of real films by about 2 eV either way. Silica's is 9.9 eV against a measured 8.9 (Afanas'ev and Stesmans, 2000), and MgO's barriers on GaN are 2.3 eV for holes and 0.1 for electrons, against a measured 1.2 and 2.8 (Supardan and colleagues, 2019)."], "quench_ps": 14.1, "partly_crystallised": false, "density_g_cm3": 5.539, "optical_permittivity_zz": 4.208, "gap_ev": {"r2scan": 3.266, "hse06": 4.131, "dielectric_dependent_pbe0": 4.768, "dielectric_dependent_pbe0_with_vibrations": 4.798}, "cations": {"La": {"anions_around": 6.375, "median_bond_angstrom": 2.492}, "Ti": {"anions_around": 4.25, "median_bond_angstrom": 1.855}}, "largest_force_left_ev_angstrom": 0.034, "structure_from_learned_potential": {"lattice_angstrom": [[11.998, 0.0, 0.0], [0.0, 11.998, 0.0], [0.0, 0.0, 11.998]], "sites_fractional": [["La", 0.5752, 0.3964, 0.5636], ["La", 0.8483, 0.9201, 0.4547], ["La", 0.5998, 0.0599, 0.5973], ["O", 0.9499, 0.2356, 0.1569], ["La", 0.1365, 0.2028, 0.2382], ["O", 0.9908, 0.6053, 0.9108], ["O", 0.3292, 0.2249, 0.164], ["La", 0.5927, 0.7176, 0.5452], ["O", 0.1386, 0.6104, 0.7115], ["Ti", 0.7439, 0.025, 0.8892], ["O", 0.078, 0.7946, 0.0994], ["La", 0.4594, 0.8778, 0.8975], ["O", 0.5599, 0.731, 0.9955], ["O", 0.986, 0.0389, 0.5689], ["N", 0.1516, 0.1335, 0.8208], ["La", 0.6097, 0.8888, 0.2678], ["O", 0.4564, 0.4832, 0.9731], ["La", 0.8325, 0.7316, 0.7913], ["La", 0.9564, 0.3947, 0.3085], ["La", 0.7686, 0.6179, 0.3085], ["Ti", 0.1979, 0.0204, 0.9206], ["Ti", 0.6876, 0.6785, 0.0566], ["O", 0.4839, 0.9527, 0.7139], ["O", 0.2285, 0.5805, 0.0552], ["O", 0.1313, 0.3471, 0.9365], ["O", 0.0921, 0.0345, 0.0393], ["O", 0.5931, 0.2885, 0.9887], ["Ti", 0.489, 0.3531, 0.8997], ["La", 0.5522, 0.6026, 0.8241], ["O", 0.1342, 0.8551, 0.5979], ["Ti", 0.3405, 0.7343, 0.3915], ["La", 0.0196, 0.9521, 0.732], ["La", 0.1043, 0.6263, 0.195], ["O", 0.7654, 0.1071, 0.4735], ["Ti", 0.888, 0.5358, 0.9986], ["N", 0.1895, 0.8949, 0.8338], ["La", 0.3162, 0.5723, 0.6361], ["La", 0.0418, 0.6939, 0.5396], ["O", 0.2348, 0.6171, 0.4511], ["La", 0.9233, 0.9021, 0.0907], ["O", 0.3759, 0.6965, 0.796], ["N", 0.8556, 0.9134, 0.8933], ["La", 0.1277, 0.9796, 0.4445], ["O", 0.7686, 0.7719, 0.1437], ["O", 0.5927, 0.191, 0.225], ["O", 0.2141, 0.0389, 0.2817], ["O", 0.9763, 0.2084, 0.3783], ["La", 0.2779, 0.394, 0.0723], ["La", 0.1958, 0.7045, 0.9006], ["O", 0.9346, 0.2709, 0.7648], ["O", 0.4835, 0.7226, 0.3266], ["N", 0.755, 0.6004, 0.9416], ["O", 0.9163, 0.5738, 0.4195], ["O", 0.9029, 0.8172, 0.6306], ["La", 0.0298, 0.4519, 0.7685], ["O", 0.4211, 0.4596, 0.2157], ["O", 0.8007, 0.1453, 0.9632], ["La", 0.421, 0.6435, 0.1297], ["La", 0.3199, 0.8858, 0.6424], ["O", 0.7179, 0.7826, 0.4027], ["O", 0.3368, 0.7836, 0.0219], ["O", 0.0067, 0.8308, 0.3928], ["O", 0.3377, 0.0126, 0.987], ["N", 0.1427, 0.4195, 0.2357], ["O", 0.4956, 0.2069, 0.5465], ["O", 0.274, 0.7105, 0.2455], ["O", 0.6091, 0.9939, 0.9587], ["La", 0.9051, 0.2141, 0.5681], ["O", 0.7013, 0.548, 0.4885], ["La", 0.7525, 0.2944, 0.8244], ["La", 0.2548, 0.8981, 0.1552], ["O", 0.8065, 0.9782, 0.2538], ["La", 0.5988, 0.3811, 0.1731], ["N", 0.3639, 0.2659, 0.9044], ["La", 0.2948, 0.4363, 0.361], ["O", 0.2923, 0.0499, 0.5397], ["O", 0.7265, 0.1031, 0.7532], ["O", 0.6535, 0.7389, 0.7311], ["La", 0.7897, 0.1667, 0.2768], ["O", 0.3984, 0.7328, 0.5447], ["O", 0.5506, 0.9712, 0.4282], ["La", 0.9844, 0.2083, 0.9707], ["O", 0.3771, 0.4133, 0.5378], ["O", 0.446, 0.9754, 0.2009], ["O", 0.9109, 0.5533, 0.1519], ["O", 0.569, 0.3826, 0.7719], ["Ti", 0.842, 0.4909, 0.5511], ["O", 0.2082, 0.3625, 0.7161], ["O", 0.9631, 0.3981, 0.5291], ["La", 0.3044, 0.2353, 0.5874], ["O", 0.2986, 0.8736, 0.3998], ["O", 0.7542, 0.3875, 0.2878], ["La", 0.4733, 0.1298, 0.0689], ["O", 0.8927, 0.5729, 0.6657], ["O", 0.6305, 0.5834, 0.1608], ["O", 0.5205, 0.5632, 0.64], ["Ti", 0.2211, 0.2696, 0.8392], ["O", 0.2578, 0.2477, 0.4044], ["O", 0.7626, 0.3676, 0.6187], ["La", 0.3994, 0.0861, 0.3586], ["O", 0.8855, 0.396, 0.9439]]}, "structure_after_r2scan": {"lattice_angstrom": [[11.777, -0.031, 0.269], [-0.031, 12.352, -0.047], [0.269, -0.047, 11.943]], "sites_fractional": [["La", 0.5812, 0.4103, 0.5611], ["La", 0.8567, 0.9244, 0.452], ["La", 0.5991, 0.0667, 0.5836], ["O", 0.9327, 0.2371, 0.1564], ["La", 0.1273, 0.195, 0.2343], ["O", 0.9924, 0.5979, 0.9157], ["O", 0.3294, 0.2219, 0.1548], ["La", 0.5911, 0.7449, 0.5782], ["O", 0.1442, 0.6097, 0.7219], ["Ti", 0.7438, 0.0263, 0.8773], ["O", 0.0766, 0.7874, 0.0996], ["La", 0.4694, 0.8592, 0.9022], ["O", 0.5615, 0.7241, 0.0088], ["O", 0.9903, 0.0436, 0.5656], ["N", 0.147, 0.1257, 0.8313], ["La", 0.6055, 0.8873, 0.2656], ["O", 0.451, 0.4771, 0.9774], ["La", 0.8451, 0.7286, 0.7979], ["La", 0.9401, 0.3921, 0.2948], ["La", 0.7618, 0.6287, 0.3225], ["Ti", 0.1919, 0.0145, 0.9287], ["Ti", 0.6884, 0.6703, 0.0675], ["O", 0.5175, 0.9105, 0.6776], ["O", 0.2237, 0.5773, 0.0577], ["O", 0.1279, 0.3376, 0.9391], ["O", 0.0851, 0.0358, 0.0527], ["O", 0.5909, 0.2892, 0.9839], ["Ti", 0.4877, 0.3532, 0.8986], ["La", 0.5579, 0.5944, 0.8329], ["O", 0.1438, 0.8568, 0.5993], ["Ti", 0.3411, 0.7364, 0.3919], ["La", 0.0146, 0.9588, 0.7328], ["La", 0.0917, 0.6255, 0.1979], ["O", 0.7698, 0.1071, 0.4741], ["Ti", 0.8832, 0.527, 0.9986], ["N", 0.1718, 0.8919, 0.8434], ["La", 0.3215, 0.5813, 0.6369], ["La", 0.0469, 0.7026, 0.5375], ["O", 0.2333, 0.6207, 0.4609], ["La", 0.9242, 0.902, 0.0899], ["O", 0.3805, 0.7023, 0.8026], ["N", 0.8588, 0.9192, 0.8881], ["La", 0.1492, 0.9861, 0.4534], ["O", 0.7674, 0.7675, 0.1497], ["O", 0.5749, 0.1922, 0.2205], ["O", 0.2159, 0.0437, 0.278], ["O", 0.9755, 0.2077, 0.3703], ["La", 0.2683, 0.3927, 0.0752], ["La", 0.1912, 0.7044, 0.9098], ["O", 0.9396, 0.2717, 0.7569], ["O", 0.4807, 0.7259, 0.3148], ["N", 0.7539, 0.5958, 0.9446], ["O", 0.9257, 0.5817, 0.409], ["O", 0.9033, 0.8183, 0.6322], ["La", 0.0341, 0.4503, 0.7695], ["O", 0.4075, 0.4564, 0.2259], ["O", 0.7911, 0.1455, 0.9528], ["La", 0.4141, 0.6341, 0.1351], ["La", 0.3212, 0.8902, 0.6625], ["O", 0.7124, 0.7933, 0.4158], ["O", 0.3387, 0.7803, 0.0299], ["O", 0.0187, 0.8403, 0.3943], ["O", 0.3409, 0.0035, 0.9717], ["N", 0.1337, 0.4166, 0.2338], ["O", 0.5101, 0.2239, 0.553], ["O", 0.2647, 0.7004, 0.2542], ["O", 0.6039, 0.9934, 0.9448], ["La", 0.9114, 0.2183, 0.5592], ["O", 0.7126, 0.5497, 0.4929], ["La", 0.7529, 0.2912, 0.8151], ["La", 0.2586, 0.8902, 0.1697], ["O", 0.8089, 0.9786, 0.2481], ["La", 0.589, 0.3778, 0.1765], ["N", 0.3647, 0.2613, 0.897], ["La", 0.2713, 0.4379, 0.371], ["O", 0.3091, 0.0493, 0.5585], ["O", 0.7298, 0.101, 0.7419], ["O", 0.6619, 0.7347, 0.7581], ["La", 0.7727, 0.162, 0.2813], ["O", 0.3949, 0.7442, 0.545], ["O", 0.5597, 0.0049, 0.4022], ["La", 0.9754, 0.2058, 0.9714], ["O", 0.3798, 0.4213, 0.5348], ["O", 0.4492, 0.9784, 0.1861], ["O", 0.8977, 0.5466, 0.1522], ["O", 0.5712, 0.3922, 0.772], ["Ti", 0.8532, 0.494, 0.5472], ["O", 0.2048, 0.3504, 0.7163], ["O", 0.9693, 0.3996, 0.5084], ["La", 0.3158, 0.239, 0.5834], ["O", 0.3025, 0.8731, 0.3802], ["O", 0.7332, 0.368, 0.2984], ["La", 0.4724, 0.1269, 0.0463], ["O", 0.9058, 0.5733, 0.6623], ["O", 0.6299, 0.5762, 0.1715], ["O", 0.5253, 0.576, 0.6455], ["Ti", 0.2184, 0.2609, 0.8391], ["O", 0.2583, 0.2458, 0.4055], ["O", 0.7704, 0.3742, 0.6174], ["La", 0.4116, 0.1118, 0.3284], ["O", 0.8798, 0.3918, 0.9386]]}, "run_times": ["r²SCAN and HSE06 on the channel's crystal in our DFT code (8 atoms): 8 s on 16 vCPUs (Intel Xeon).", "melt, quench and vibrations of the glass with PET-MAD, 6 runs (101 atoms): 1,390 to 2,125 s each on 4 vCPUs (AMD EPYC).", "r²SCAN relaxation of the glass in our DFT code, 6 runs (101 atoms): 418 to 1,112 s each on 16 vCPUs (AMD EPYC, Intel Xeon).", "levels of the glass in our DFT code, once with HSE06 and twice with dielectric-dependent PBE0, 6 runs (101 atoms): 565 to 717 s each on 16 vCPUs (Intel Xeon).", "melt and quench of the insulator on the channel with PET-MAD, 10 runs (268 atoms): 666 to 2,121 s each on 16 vCPUs (AMD EPYC, Intel Xeon).", "r²SCAN relaxation of the stack in our DFT code, 10 runs (364 atoms): 307 to 1,078 s each on 16 vCPUs (Intel Xeon)."]}